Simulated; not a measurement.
{"formula": "Co2NbAl", "space_group": "Fm-3m", "property": "surface energy and work function", "of": {"face": "(1 1 1)", "terminations": ["Co, with Al at 0.86 Å beneath it as cut", "Nb, with Co at 0.86 Å beneath it as cut"]}, "method": {"name": "r²SCAN on a slab", "program": "dft", "known_error": "In our r²SCAN tests on four faces of Fe and Ni, work functions were 0.25 to 1.0 eV too low, and Fe's mean surface energy matched measurement; other magnets' are untested."}, "notes": ["The slab was started in the crystal's magnetic order, and no other was tried at the face.", "The surface stress is rough: in our test on one face of a metal, it went from 0.8 to 1.9 N/m with the mesh and the thickness.", "The moments are sizes, for each element's outermost atoms, however deep those lie. Each is within a sphere whose radius is about 0.4 of its atom's shortest bond, so a change in that bond at the face changes the value by that alone.", "The cut breaks 26.2 Co–Nb (2.57 Å), 19.7 Co–Co (2.97 Å), 19.7 Nb–Al (2.97 Å) and 13.1 Co–Al (2.57 Å) bonds per nm², for the two new faces together.", "The slab's two sides differ, so its energy and stress are their means, and any pair of numbers is in the order of the terminations.", "The slab is bare and stoichiometric. A learned potential (PET-OMat) chose its cut and starting positions, from which r²SCAN relaxed it, with its middle held. A reconstruction may have been missed, and no other thickness was tried.", "The remaining notes are on the crystal's structure and ground state.", "r²SCAN can give a metal moments that are too large, or that the real one lacks, and can choose the wrong order."], "values": {"mean_surface_energy_J_per_m2": 2.99, "work_function_eV": [3.86, 3.01], "mean_tensile_surface_stress_averaged_over_directions_N_per_m": 3.4, "outer_atoms_move_out_from_slab_middle_A": [{"Co": -0.22}, {"Nb": -0.12}], "moment_within_spheres_of_topmost_atoms_μB": [{"Co": 1.09}, {"Co": 0.24}], "their_moment_within_spheres_in_the_crystal_μB": [{"Co": 1.2}, {"Co": 1.2}]}, "structure": {"cell": {"a": 5.935}, "sites": [["Co", "8c", 0.25, 0.25, 0.25], ["Nb", "4a", 0, 0, 0], ["Al", "4b", 0.5, 0.5, 0.5]], "relaxed_in": "r²SCAN", "starting_structure": "a calculated one from the Materials Project", "slab": {"atoms": 12, "thickness_A": 10.3, "surface_cell": {"a": 4.2, "b": 4.2, "gamma": 120.0}}}, "ground_state": {"method": "r²SCAN", "program": "dft", "energy_above_hull_meV_per_atom": 0, "magnetic_order": "ferromagnetic"}, "notes_on_the_results": {"notes": ["Another cut of this face gives 2.99 J/m²."]}, "run_times": {"this_property": ["The learned potential PET-OMat, first guess at the structure, which DFT may not use (4 atoms): 7 s on 4 vCPUs (Intel Xeon).", "The learned potential PET-OMat, screening and relaxations of candidate slabs, 3 runs (at most 96 atoms): from 21 s (1 face) to 47 s (7 faces) on 16 vCPUs, summing to 92 s.", "r²SCAN relaxation in a fixed cell (20 atoms, 63 k-points, spin-polarised, cell with vacuum, 5 steps): 68 s on 4 vCPUs (AMD EPYC 9R45).", "r²SCAN relaxation in a fixed cell, 4 runs (spin-polarised, cell with vacuum): from 20 s (12 atoms, 81 k-points, 5 steps) to 91 s (24 atoms, 45 k-points, 6 steps) on 16 vCPUs, summing to 3.3 min.", "r²SCAN single point, 5 runs (spin-polarised): from 48 s (4 atoms, 3,211 k-points) to 4.4 min (8 atoms, 1,976 k-points) on 4 vCPUs, summing to 13 min.", "r²SCAN single point, 5 runs (spin-polarised): from 21 s (12 atoms, 169 k-points, cell with vacuum) to 90 s (32 atoms, 100 k-points, cell with vacuum) on 16 vCPUs, summing to 4.0 min.", "Together these used 3.3 vCPU-hours.", "These runs were for 5 cuts of its faces together."]}}